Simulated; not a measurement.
{"formula": "Mg3NpO6", "space_group": "R-3", "property": "refractive index and optical absorption", "method": {"name": "r²SCAN by independent particles, moved to HSE06's gap, without excitons, local fields, phonons or spin–orbit coupling", "program": "dft", "known_error": "We have no test on magnets, and in our tests on 54 other crystals with direct gaps over 1.2 eV, it missed the refractive index measured below the gap by 3% on average."}, "notes": ["In a magnet one shift for all transitions is crude, and those within an ion's own shell, which colour many such crystals, are missing. With Np, spin–orbit coupling could lower the edge by anything from almost nothing to about 1.2 eV, and no value from this spectrum is corrected for that. If p, d or f levels of Np form a band edge, spin–orbit coupling mixes them, which can brighten a weak or forbidden transition, though not one that parity forbids. r²SCAN misplaces the f levels of Np, so the transitions from or to them are unreliable.", "Spin–orbit coupling, which is left out, splits a partly filled f shell, and may change the gap and this spectrum markedly.", "The onsets share the error of HSE06's gap. We have no test on such magnets, and in our tests on four magnetic dioxides of actinides HSE06 missed the measured gap by 0.3 eV on average.", "Coordinates of k are in the reciprocal axes of the conventional cell.", "The remaining notes are on the crystal's structure and ground state.", "A partly filled 5f shell has several states in r²SCAN, and a calculation can end in one that is up to 0.1 eV per atom above the lowest, with another gap and another ranking of the magnetic orders.", "The ground state's moments on neptunium are the spins alone, without the orbital moments that spin–orbit coupling brings. The real moments on neptunium, and their order, may be quite different, or they may vanish.", "r²SCAN puts the filled 5f levels of neptunium too high and the empty ones too low, so the real gap may be much wider than r²SCAN's, as it was by 1.5 to 2 eV in our tests of three dioxides.", "With spin–orbit coupling a gap in r²SCAN is usually too narrow, so it needn't be nearer the real one than the gap without.", "r²SCAN can choose the wrong magnetic order, or give one to a crystal that really has none."], "caution": "The crystal's structure or ground state is in some doubt; see the notes after the results.", "structure": {"cell": {"a": 8.842, "c": 10.541}, "sites": [["Mg", "18f", 0.04, 0.2665, 0.2112], ["Np", "3a", 0, 0, 0], ["Np", "3b", 0, 0, 0.5], ["O", "18f", 0.0222, 0.1892, 0.8762], ["O", "18f", 0.0249, 0.2098, 0.3983]], "relaxed_in": "r²SCAN", "starting_structure": "a calculated one from the Alexandria database"}, "values": {"refractive_index_at_long_wavelengths": 1.92, "electronic_permittivity": 3.69, "refractive_index_at_589_nm": 1.96, "refractive_index_at_589_nm_by_polarisation": {"across c": 1.96, "along c": 1.95}, "birefringence_at_long_wavelengths": 0.007, "birefringence_at_589_nm": 0.008, "abbe_number": 33, "onset_of_direct_absorption_at_1_per_μm_eV": 4.99, "onset_above_band_gap_eV": 0.84, "onset_of_direct_absorption_at_10_per_μm_eV": 5.18, "direct_absorption_at_589_nm_per_μm": 0, "efficiency_of_an_ideal_solar_cell_0.5_μm_thick_by_direct_absorption_percent": 0.0}, "ground_state": {"method": "r²SCAN", "program": "dft", "energy_above_hull_meV_per_atom": 43, "magnetic_order": "ferrimagnetic", "kind_of_order_is_decided_in_this_method": false}, "notes_on_the_results": {"notes": ["Every transition is moved up by 1.99 eV, which makes the least direct gap 4.26 eV, as in HSE06. The band gap in HSE06 is 4.15 eV, and without a phonon or the flip of a spin nothing is absorbed between the two.", "The transition across r²SCAN's least direct gap, at the zone-boundary point k = (0.5, 0.5, 0), is forbidden or nearly so: its Kane energy 2|p|²/m is under 0.01 eV. The first transition at that point whose mean Kane energy is 1 eV or more lies 1.49 eV higher.", "Direct absorption that is under 1 per μm, but can still matter in a thick piece, begins at the least direct gap of 4.26 eV.", "The polarisations' onsets lie close together: their spread, from where one reaches 1 per μm to where all do, is 0.06 eV.", "Up to 11 eV, the mean ε₂, smoothed by 0.1 eV, has peaks of 3.6 at 6.1 eV and 4.2 at 7.5 eV.", "The remaining notes are on the crystal's structure and ground state.", "The magnetic order is undecided, since the lowest states are too close to rank with confidence. Its opposed Np moments are equal, as in an antiferromagnet, and it counts as ferrimagnetic only because no symmetry relates their sites."]}, "run_times": {"this_property": ["HSE06 single point with band energies, 2 runs (20 atoms, 32 k-points, bands at 3 k-points, spin-polarised): 2.8 to 3.7 min each on 16 vCPUs (Intel Xeon).", "PBEsol+U single point, 2 runs (20 atoms, 3×3×3 k-mesh, spin-polarised): 15 to 20 s each on 4 vCPUs (Intel Xeon).", "PBEsol+U search for the lowest filling of the orbitals (20 atoms, 3×3×3 k-mesh, spin-polarised, light settings): 18 s on 4 vCPUs (Intel Xeon).", "r²SCAN single point with independent-particle optics, 2 runs (20 atoms, 6×6×6 k-mesh, spin-polarised): 49 s (1 k-point for the optics, 52 empty bands) and 8.5 min (79 empty bands, k·p interpolation between the k-points) on 16 vCPUs (Intel Xeon).", "Together these used 4.3 vCPU-hours."]}}